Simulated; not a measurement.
{"formula": "Cs3Tl2I2Br5", "space_group": "I4/mmm", "property": "relaxed structure and formation energy", "method": {"name": "r²SCAN+rVV10", "program": "our DFT code"}, "notes": ["A learned potential took the relaxation's first steps, and DFT finished it. No distortion of lower symmetry was looked for, except any that an order of spins or orbitals brings, so the crystal may be unstable against one.", "The values with spin–orbit coupling rest on a further run, with no atom moved. All the others leave it out. In our tests on six compounds, our DFT code and VASP differed by 0.01 eV per atom on average in the coupling's effect on the formation energy.", "The hull is built from a list of measured and predicted phases of these elements, in the same method. Most of those were relaxed by a learned potential and then loosely by DFT, which in a few left the potential's cell as it was.", "Without spin–orbit coupling, which lowers free atoms of Tl, Pb, Bi and Po, the cohesive energy is too high.", "The states at the Fermi level are averaged over about 0.1 eV.", "A label such as Cs1 counts that element's sites, in the structure's order.", "The formation energy is relative to bcc Cs, hcp Tl, solid I₂ and solid Br₂.", "Our list of phases has no other structure of this formula, so none was compared."], "caution": "Some of these results are doubtful; see the notes after them.", "values": {"formation_energy_eV_per_atom": -1.331, "energy_above_hull_meV_per_atom": 27, "cohesive_energy_eV_per_atom": 2.78, "band_gap_eV": 0.0, "states_at_fermi_level_per_eV_per_atom": 0.22, "unenhanced_sommerfeld_coefficient_mJ_per_K2_per_mol_of_atoms": 0.51, "density_g_per_cm3": 4.89, "volume_Å3_per_atom": 41.33, "magnetic_order": "none", "formation_energy_with_spin_orbit_eV_per_atom": -1.311, "band_gap_with_spin_orbit_eV": 0.0, "states_at_fermi_level_with_spin_orbit_per_eV_per_atom": 0.22, "dimensions_of_bonding": 3, "is_polar": false, "nearest_neighbours_Å": {"Tl–Br": 2.87, "Tl–I": 3.1, "Cs–Br": 3.78}, "neighbours": {"Cs1": "12 Br (8 at 3.99 and 4 at 4.06 Å) [CsBr₁₂ cuboctahedron]", "Cs2": "4 Br at 3.78 Å and 5 I (1 at 3.82 and 4 at 4.13 Å)", "Tl": "5 Br (4 at 2.87 and 1 at 2.92 Å) and 1 I at 3.10 Å [TlBr₅I octahedron]", "I": "1 Tl at 3.10 Å and 5 Cs (1 at 3.82 and 4 at 4.13 Å)", "Br1": "2 Tl at 2.92 Å (180° apart) and 4 Cs at 4.06 Å", "Br2": "2 Tl at 2.87 Å (174° apart) and 4 Cs (2 at 3.78 and 2 at 3.99 Å)"}, "lowest_mixture_of_other_formulas": [{"formula": "CsBr", "space_group": "Pm-3m", "share_of_atoms": 0.333, "formation_energy_eV_per_atom": -2.06, "structure_is_from": "the Materials Project"}, {"formula": "TlBr", "space_group": "Pm-3m", "share_of_atoms": 0.333, "formation_energy_eV_per_atom": -0.954, "structure_is_from": "the Materials Project"}, {"formula": "CsI2Br", "space_group": "Pnma", "share_of_atoms": 0.333, "formation_energy_eV_per_atom": -1.06, "structure_is_from": "the Materials Project"}], "energy_above_that_mixture_meV_per_atom": 27}, "structure": {"cell": {"a": 5.738, "c": 30.126}, "sites": [["Cs", "2a", 0, 0, 0], ["Cs", "4e", 0, 0, 0.1736], ["Tl", "4e", 0, 0, 0.4031], ["I", "4e", 0, 0, 0.3004], ["Br", "2b", 0, 0, 0.5], ["Br", "8g", 0, 0.5, 0.092]], "relaxed_in": "r²SCAN+rVV10", "before_relaxation": {"source": "a calculated one from the Alexandria database", "space_group": "I4/mmm", "cell": {"a": 5.896, "c": 30.898}, "sites": [["Cs", "2a", 0, 0, 0], ["Cs", "4e", 0, 0, 0.1744], ["Tl", "4e", 0, 0, 0.4037], ["I", "4e", 0, 0, 0.302], ["Br", "2b", 0, 0, 0.5], ["Br", "8g", 0, 0.5, 0.0932]]}}, "notes_on_the_results": {"notes": ["Through its 1 I and 5 Br, Tl shares corners with 5 Tl (Tl–Br–Tl 174 to 180°). That count leaves out Cs.", "No moments survive from a start with parallel spins.", "Its electrons could fill whole bands, but these overlap the next by at least 1.77 eV.", "In our runs, under 1% of the halogen-rich crystals that began from a measured structure were metals without moments. So the real crystal may distort, split its valences or take moments, and have a gap, though HSE06 seldom opened one in such a metal's own structure."], "on_the_method": {"known_error": "On compounds with a large volume per atom in our tests, it missed measured formation enthalpies by 0.06 eV per atom and volumes by 1.7% on average. Its competing phases and elements may have used any of our builds. Put on one zero, their energies agreed within 0.13 meV per atom in nine of ten, but about one magnetic run in fifty ended in another state."}}, "run_times": {"relaxation_and_ground_state": ["The learned potential PET-MAD, first guess at the structure, which DFT may not use (12 atoms): 13 s on 4 vCPUs (AMD EPYC).", "Our DFT code, r²SCAN+rVV10 single point, 3 runs (12 atoms): from 15 s (49 k-points, light settings) to 41 s (25 k-points, spin-polarised) on 4 vCPUs (Intel Xeon), summing to 78 s.", "Our DFT code, r²SCAN+rVV10 relaxation, 2 runs (12 atoms): 14 s (243 k-points, 6 steps) and 45 s (100 k-points, 8 steps) on 16 vCPUs.", "Our DFT code, r²SCAN+rVV10 single point with band energies (12 atoms, 100 k-points, bands at 60 k-points): 17 s on 16 vCPUs (Intel Xeon).", "Our DFT code, r²SCAN+rVV10 single point with density of states (12 atoms, 49 k-points, 392-point k-mesh for the density of states): 12 s on 16 vCPUs (Intel Xeon).", "Our DFT code, r²SCAN+rVV10+SOC single point with density of states (12 atoms, 49 k-points, 392-point k-mesh for the density of states): 32 s on 16 vCPUs (Intel Xeon).", "Together these used 38 vCPU-minutes."]}}